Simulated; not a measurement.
{"formula": "NaVO3", "space_group": "C2/c", "property": "relaxed structure and ground state", "method": {"name": "LDA", "program": "dft", "in_general": "The crystal is relaxed with density functional theory in a plane-wave PAW code, using LDA, the local density approximation, with spin. DFT starts from a learned potential's guess (PET-MAD or PET-OMat) where that lies near the starting structure, and from the starting structure too where the guess goes far. A few collinear magnetic orders are tried wherever a moment survives, and the relaxation keeps the starting symmetry unless such an order lowers it. All this is at 0 K, for perfectly ordered crystals, without zero-point energy, spin–orbit coupling, a Hubbard U or long-range dispersion forces.", "caveats": ["Its PAW files were made for PBE, and in tests two programs' LDA formation energies typically differed by 0.01 eV per atom, and by 0.02 in oxides.", "It was published in Cc, but has C2/c within 0.1 Å."]}, "values": {"volume_Å3_per_atom": 13.05, "density_g_per_cm3": 3.1, "formation_energy_eV_per_atom": -2.524, "band_gap_eV": 3.21, "least_direct_gap_eV": 3.25, "magnetic_order": "none"}, "structure": {"cell": {"a": 10.462, "b": 9.132, "c": 5.812, "beta": 109.96}, "sites": [["Na", "4e", 0, 0.085, 0.25], ["Na", "4e", 0, 0.7133, 0.25], ["V", "8f", 0.2081, 0.4086, 0.2331], ["O", "8f", 0.1254, 0.1025, 0.6633], ["O", "8f", 0.1437, 0.2451, 0.1711], ["O", "8f", 0.1465, 0.4954, 0.4498]], "relaxed_in": "LDA", "starting_structure": "a measured one from the Crystallography Open Database", "before_relaxation": {"space_group": "Cc", "cell": {"a": 10.494, "b": 9.434, "c": 5.863, "beta": 108.8}, "sites": [["Na", "4a", 0, 0.088, 0], ["Na", "4a", 0, 0.295, 0.5], ["V", "4a", 0.2076, 0.4102, 0.9887], ["V", "4a", 0.2925, 0.0897, 0.5109], ["O", "4a", 0.127, 0.099, 0.414], ["O", "4a", 0.143, 0.252, 0.933], ["O", "4a", 0.147, 0.494, 0.213], ["O", "4a", 0.352, 0.008, 0.292], ["O", "4a", 0.356, 0.247, 0.574], ["O", "4a", 0.373, 0.399, 0.085]]}}, "measured": ["Measured at an unlisted temperature, in space group Cc: a = 10.494 Å, b = 9.434 Å, c = 5.863 Å and β = 108.80° (Ferroelectrics 9, 49, 1975; COD 1536810). The relaxed volume is 5.0% smaller. The relaxed crystal is more symmetric than the measured one: its cell's shape differs by strains of up to 1.9%, and its atoms are displaced by up to 0.09 Å."], "notes_on_the_results": {"notes": ["Relaxed NaVO₃: space group C2/c, 20 atoms in the primitive cell, 13.05 Å³ per atom, 3.10 g/cm³", "The crystal began in space group Cc with 20 atoms in the primitive cell, and ended within 0.03 Å of this higher symmetry.", "Neighbours: Na1 has 6 O (2 at 2.25 and 4 at 2.32 Å) [NaO₆ octahedron, angles 85 to 99°]. Na2 has 6 O (2 at 2.29, 2 at 2.43 and 2 at 2.54 Å). V has 4 O (1 at 1.63, 1 at 1.64 and 2 at 1.78 Å) [VO₄ tetrahedron, angles 105 to 112°]. O1 has 1 V at 1.64 Å and 3 Na (1 at 2.29 and 2 at 2.32 Å). O2 has 1 V at 1.63 Å and 2 Na at 2.25 and 2.43 Å. O3 has 2 V at 1.78 Å (140° apart) and 1 Na at 2.54 Å. The shortest Na–V distance is 3.11 Å, Na–Na 3.30 Å and V–V 3.35 Å.", "DFT ends in this structure both from the starting structure and from a learned potential's guess.", "Formation energy: −2.524 eV per atom, from bcc Na (space group Im-3m), bcc V (space group Im-3m) and O₂ molecules.", "Magnetism: no moments survive from a start with parallel spins.", "Band gap (LDA): 3.21 eV, indirect, from Γ to a point near k = (0.63, 0, −0.18). The least direct gap is 3.25 eV, at a point near k = (0.18, 0, −0.24). Here k is in the reciprocal axes of the conventional cell."]}, "run_times": {"this_calculation": ["LDA single point, 3 runs (20 atoms): from 11 s (144 k-points) to 15 s (36 k-points, spin-polarised) on 4 vCPUs (AMD EPYC), summing to 41 s.", "LDA relaxation, 2 runs (20 atoms): 14 s (30 k-points, 5 steps) and 24 s (36 k-points, 9 steps) on 4 vCPUs (AMD EPYC).", "LDA single point with band energies (20 atoms, 36 k-points, bands at 88 k-points): 6 s on 16 vCPUs (AMD EPYC).", "LDA single point with band energies, 2 runs (20 atoms, 36 k-points): 8 s (bands at 38 k-points) and 9 s (bands at 34 k-points) on 4 vCPUs (AMD EPYC).", "Together these used 8.0 vCPU-minutes."]}}